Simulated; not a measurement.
{"formula": "Eu(OH)2I", "space_group": "P2_1/m", "property": "magnetic ground state among collinear orders", "method": {"name": "r²SCAN+rVV10", "program": "dft", "known_error": "On compounds whose moments are Eu's in our tests, it told rightly whether a magnet has a net moment or is an antiferromagnet in 40 of 65, gave a net moment to 25 of the 51 antiferromagnets, and gave moments to all 6 that have no magnetic order. Its competing phases and elements may have used any of our builds. Put on one zero, their energies agreed within 0.13 meV per atom in nine of ten, but about one magnetic run in fifty ended in another state."}, "notes": ["The moments are spins alone, and a site's is that within a sphere whose radius is about 0.4 of its atom's shortest bond.", "The values with spin–orbit coupling rest on a further run, with no atom moved and the spins started along c. All the others leave it out.", "The polarisation is averaged over about 0.1 eV.", "r²SCAN can make the volume of a compound of divalent Eu 5% too small. It also binds trivalent Eu too weakly, by about 0.6 eV for each Eu atom beyond its usual error, in our test against measurement."], "caution": "Some of these results are doubtful; see the notes after them.", "structure": {"cell": {"a": 6.314, "b": 3.874, "c": 7.668, "beta": 108.52}, "sites": [["Eu", "2e", 0.2085, 0.25, 0.4047], ["O", "2e", 0.0522, 0.25, 0.6492], ["O", "2e", 0.6037, 0.25, 0.4238], ["H", "2e", 0.1528, 0.25, 0.7744], ["H", "2e", 0.6196, 0.25, 0.3025], ["I", "2e", 0.7285, 0.25, 0.9447]], "relaxed_in": "r²SCAN+rVV10", "starting_structure": "a calculated one, made by putting other elements into a structure from the Materials Project or the Crystallography Open Database and relaxing it with the learned potential PET-OMat"}, "values": {"magnetic_order": "ferromagnetic", "kind_of_order_is_decided_in_this_method": false, "net_moment_μB_per_formula_unit": 6.21, "magnetisation_T": 0.81, "site_moments_μB": {"Eu": 6.17, "I": -0.05}, "spin_polarisation_at_fermi_level_percent": 77, "with_spin_orbit": {"sizes_of_spin_moments_μB": {"Eu": 6.14}, "net_spin_moment_μB_per_formula_unit": 6.23}, "without_it_on_the_same_k_points": {"sizes_of_spin_moments_μB": {"Eu": 6.17}, "net_spin_moment_μB_per_formula_unit": 6.24}, "list_of_orders": [{"order": "parallel spins", "energy_meV_per_magnetic_atom": 0}, {"order": "spins opposed in none of the Eu–Eu pairs at 3.88 Å, none at 3.91 Å, all at 4.00 Å, none at 6.23 Å and all at 6.31 Å", "energy_meV_per_magnetic_atom": 0.9}, {"order": "spins opposed in none of the Eu–Eu pairs at 3.88 Å, none at 3.91 Å, all at 4.00 Å, all at 6.23 Å and all at 6.31 Å", "energy_meV_per_magnetic_atom": 1.2}, {"order": "spins opposed in none of the Eu–Eu pairs at 3.88 Å, none at 3.91 Å, none at 4.00 Å, all at 6.23 Å and none at 6.31 Å", "energy_meV_per_magnetic_atom": 1.5}, {"order": "spins opposed in all of the Eu–Eu pairs at 3.88 Å, half at 3.91 Å, half at 4.00 Å, half at 6.23 Å and all at 6.31 Å", "energy_meV_per_magnetic_atom": 6.3}]}, "ground_state": {"method": "r²SCAN+rVV10", "program": "dft", "energy_above_hull_meV_per_atom": 0}, "notes_on_the_results": {"notes": ["By their coarse meshes of k-points, the list's energies can be several meV off.", "The crystal's strongest bonds, judged by their lengths, formed layers before its relaxation, and now form a three-dimensional network.", "Its Eu has a moment of about 6 μB, which marks it as trivalent, or nearly so. The real trivalent ion has no moment in its ground state, since its orbital moment, which is left out here, cancels its spin. r²SCAN+rVV10 also puts its one empty majority-spin 4f level at or just above the Fermi level, which closes any real gap or makes it far too narrow.", "The magnetic order is undecided, since the lowest states are too close to rank with confidence. One of them has opposed spins and no net moment, and the values are for another.", "This is the lowest state found from 15 collinear starts. The list's distances and energies, per Eu, are from rougher runs with fewer k-points, on the structure relaxed from parallel spins. With the two compared states relaxed and with the full k-points, the best other state lies 1.0 meV per Eu higher. The list leaves out further states, from +6.4 up.", "It isn't a half-metal: the minority spin has a gap of 3.95 eV, but the Fermi level lies 0.27 eV below it. r²SCAN puts europium's filled 4f states too high, which often closes a gap, and then makes its magnetic order and spin polarisation unreliable. In that functional the crystal's electrons nearly fill whole bands, so the real one may well be a semiconductor.", "r²SCAN+rVV10 can choose the wrong magnetic order in a metal."]}}